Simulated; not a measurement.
{"material": "amorphous SiO₂/largely crystalline HfO₂ with an oxide layer of Zr", "family": "dipole layers between amorphous silica and largely crystalline hafnia", "design": {"dopant": "Zr", "codopant": null, "share": 50}, "added_cations_1e14_per_cm2": {"Zr": 7.26}, "method": "Learned potentials made this structure. NEP89 quenched the two films, and PET-MAD relaxed them, and then, with every mass set to 25 u, melted the middle of the stack at 5000 K, held it at 3200 K for 4.5 ps, cooled it to 1400 K in 9 ps and then to 100 K, and relaxed it. r²SCAN at 500 eV (PAW, Γ point, dipole correction) then relaxed it for up to 12 steps, towards 0.12 eV/Å. Atoms tagged 0 stayed where the potentials put them, and those tagged 2 moved as one body. The undoped stacks' and crystalline oxides' values were calculated beforehand in the DFT code, with the same PAW files. A threshold shift is the vacuum step of a blank, which is the same stack with a layer of HfO₂, less this stack's.", "check_against_measurements": "This method missed its check: for six elements, differences between mean shifts were 0.32 V off, where 0.25 was allowed and predicting no change gives 0.44. That supports a large change's direction, and not its size. The other quantities are unchecked. No measured shift was compared for Zr.", "limits": "There is no silicon channel, gate metal or fixed charge, and the layer was put at the interface by hand. The potentials have no explicit long-range electrostatics. PET-MAD's energies favour large dipoles more than r²SCAN's do, so it probably exaggerates differences between layers. The slab's free faces can set its gap. The melt's height is fixed by an assumed volume for each oxide, which the added thickness mostly repeats.", "note": "This is one small glass. Its step scatters from glass to glass by 0.6 to 1.2 V, depending on the layer, so only the mean of many is a prediction. A state's shares are as the DFT code divides it among the atoms, and another division would give other shares.", "zero_of_the_shifts": "The blank only adds HfO₂ to HfO₂, which should shift nothing, yet its vacuum step lies 0.26 ± 0.05 V from that of the stack with no layer, for an unknown cause. So the zero of these shifts is unsure by about that much, and those from the blank were mostly more negative than the measured ones. This layer's mean shift is negative from the blank and positive from the stack with no layer, so the calculation doesn't show which way it moves a threshold.", "threshold_shift_of_all_cells_V": {"mean": -0.075, "standard_error": 0.065, "cells": 125, "mean_from_the_stack_with_no_layer": 0.199}, "r2SCAN": {"vacuum_step_hafnia_less_silica_eV": -1.502, "slab_gap_eV": 4.234, "highest_filled_state_shares": {"Si": 0.0, "O": 0.95, "Hf": 0.05, "Zr": 0.0}, "lowest_empty_state_shares": {"Si": 0.0, "O": 0.37, "Hf": 0.28, "Zr": 0.35}, "threshold_shift_V": -0.277, "largest_force_left_eV_per_angstrom": 0.331, "dopants": {"Zr": {"effective_coordination_number": 5.31, "oxygen_bond_angstrom": 2.081, "share_of_its_oxygens_on_Si": 0.28, "share_of_its_oxygens_on_Hf": 0.72}}, "Si_O_Si_bridges": 42, "oxygens_on_one_Si": 12, "O_O_bonds": 0}, "structure_from_the_learned_potentials": {"cell_angstrom": [10.5, 10.5, 29.0], "elements": "Si O O Si O O O O O O O O O O Si O O O O Si O Si O Si O O O Si O O Si O Si Si O O O O O Si O O Si Si Si Si Si O O O O O O Si Si O O O Si Si Si Si O O O O O O Si Si O O O O O Hf O O Hf Hf O O O Hf Hf O Hf O Hf O O Hf O O O O O O O O O O Hf Hf O Hf O Hf Hf Hf O O Hf O O O O O O O O Hf O O O O O O Hf O O Hf O Hf Hf O Hf O Hf Hf Hf O O O Zr Zr O Zr O Zr O O O O Zr O O O O Zr O O O O Zr Zr O O", "tags": "011000001100101101111111010100100110011011101011111001101100001100000110122221121212221222111222221221211121111121112211121121211222111122212122111111111111111111111111", "positions_angstrom": [[5.218, 5.362, 7.859], [1.166, 6.074, 11.588], [9.717, 5.99, 9.854], [4.324, 3.213, 5.97], [1.137, 1.319, 5.786], [6.629, 0.207, 5.988], [0.399, 10.289, 7.94], [4.559, 6.758, 7.3], [1.715, 5.468, 9.059], [2.02, 1.368, 14.637], [2.836, 3.386, 5.328], [2.194, 7.564, 6.516], [0.907, 8.046, 9.714], [7.838, 1.337, 8.105], [1.57, 3.822, 8.994], [10.499, 3.582, 9.305], [4.456, 1.588, 6.099], [9.099, 9.208, 9.704], [8.031, 6.28, 14.652], [9.866, 1.244, 11.479], [5.41, 5.254, 9.459], [4.099, 10.092, 9.217], [2.983, 0.731, 9.4], [6.572, 2.603, 14.876], [0.028, 6.51, 5.367], [9.528, 10.269, 12.06], [10.154, 7.907, 7.521], [0.787, 6.454, 10.059], [5.563, 3.87, 5.094], [4.366, 4.037, 7.392], [9.274, 2.859, 14.008], [4.326, 9.26, 6.147], [7.028, 4.199, 5.796], [9.403, 4.709, 8.917], [8.529, 7.764, 12.024], [3.38, 8.829, 8.512], [7.637, 2.713, 6.004], [4.633, 9.642, 10.66], [4.777, 4.131, 11.794], [1.472, 2.885, 6.064], [5.299, 5.43, 14.141], [7.088, 9.826, 11.298], [5.652, 9.355, 11.887], [0.607, 7.782, 6.198], [4.499, 4.251, 13.374], [0.201, 0.11, 6.319], [8.581, 9.191, 11.272], [7.106, 5.069, 11.517], [10.041, 2.335, 12.672], [8.658, 1.712, 10.528], [5.719, 7.801, 12.302], [1.792, 2.91, 7.656], [9.182, 0.542, 6.007], [5.955, 4.284, 10.674], [7.683, 2.328, 9.416], [9.522, 5.233, 7.417], [6.249, 2.735, 10.128], [2.415, 3.157, 10.197], [10.381, 8.952, 8.753], [7.81, 1.194, 6.504], [5.103, 0.162, 6.54], [3.623, 8.076, 7.086], [8.05, 3.878, 9.049], [0.76, 1.147, 10.688], [5.194, 0.178, 8.148], [0.514, 9.245, 5.483], [6.644, 5.122, 7.091], [0.252, 3.848, 5.591], [9.777, 5.136, 5.83], [2.31, 1.575, 10.578], [4.022, 2.062, 16.794], [8.309, 4.967, 5.108], [0.104, 5.12, 19.974], [5.446, 8.487, 22.081], [5.448, 5.768, 21.897], [1.95, 7.022, 23.479], [1.949, 5.769, 21.897], [6.894, 9.903, 20.164], [8.715, 6.095, 19.808], [5.444, 1.767, 23.47], [9.063, 7.947, 18.959], [3.695, 0.474, 23.835], [3.792, 7.138, 19.993], [7.196, 9.605, 22.367], [0.197, 4.36, 22.385], [1.944, 3.242, 22.088], [5.041, 6.175, 16.219], [7.193, 2.914, 23.905], [8.943, 1.767, 23.473], [8.946, 3.245, 22.092], [3.463, 1.715, 19.605], [5.368, 0.759, 19.641], [0.427, 2.306, 20.095], [7.195, 8.169, 23.901], [1.94, 0.519, 21.884], [8.95, 5.773, 21.903], [8.943, 0.52, 21.884], [1.948, 8.489, 22.081], [3.464, 4.924, 16.186], [0.194, 2.914, 23.906], [5.445, 0.516, 21.883], [7.057, 1.341, 18.214], [3.696, 4.357, 22.377], [1.658, 0.83, 19.798], [5.192, 9.882, 17.915], [5.452, 5.941, 19.784], [3.698, 8.171, 23.9], [2.146, 5.937, 19.916], [8.53, 0.952, 16.825], [5.763, 9.728, 15.808], [8.323, 5.468, 17.85], [3.742, 4.633, 20.262], [5.447, 7.021, 23.48], [10.413, 7.418, 16.636], [5.571, 7.37, 18.17], [3.811, 9.79, 20.18], [7.193, 0.472, 23.84], [3.7, 5.726, 23.852], [10.185, 0.024, 17.347], [1.7, 7.366, 18.547], [1.643, 2.186, 17.87], [3.697, 9.605, 22.363], [5.516, 2.782, 19.311], [2.17, 9.918, 17.98], [7.197, 5.726, 23.857], [3.494, 7.435, 16.702], [8.947, 8.492, 22.089], [0.478, 9.659, 20.094], [0.219, 8.837, 18.208], [5.447, 3.241, 22.086], [0.204, 5.726, 23.86], [1.943, 1.767, 23.472], [7.274, 4.597, 20.114], [3.674, 8.546, 18.522], [9.288, 5.884, 16.091], [2.133, 4.7, 18.369], [0.198, 9.607, 22.365], [0.192, 0.472, 23.84], [8.949, 7.024, 23.485], [0.27, 3.509, 18.496], [7.196, 4.359, 22.382], [7.043, 7.151, 20.186], [3.694, 2.915, 23.901], [0.201, 8.17, 23.899], [1.882, 6.088, 16.599], [7.095, 3.441, 18.226], [9.947, 4.342, 14.198], [3.766, 1.09, 13.737], [3.076, 1.311, 11.957], [3.754, 3.326, 18.276], [5.085, 2.782, 14.085], [0.282, 4.696, 16.728], [9.395, 1.879, 15.266], [5.22, 10.207, 13.223], [7.144, 6.546, 12.869], [9.046, 2.762, 17.883], [3.875, 10.29, 15.452], [7.629, 9.538, 16.865], [5.838, 7.858, 15.385], [1.172, 5.04, 13.267], [1.377, 6.313, 14.647], [2.9, 4.1, 13.497], [6.737, 3.537, 16.174], [6.735, 1.039, 15.326], [2.424, 0.913, 16.478], [7.108, 8.675, 18.675], [7.658, 3.015, 13.742], [5.362, 4.882, 17.986]]}, "structure_after_r2SCAN": {"cell_angstrom": [10.5, 10.5, 29.0], "elements": "Si O O Si O O O O O O O O O O Si O O O O Si O Si O Si O O O Si O O Si O Si Si O O O O O Si O O Si Si Si Si Si O O O O O O Si Si O O O Si Si Si Si O O O O O O Si Si O O O O O Hf O O Hf Hf O O O Hf Hf O Hf O Hf O O Hf O O O O O O O O O O Hf Hf O Hf O Hf Hf Hf O O Hf O O O O O O O O Hf O O O O O O Hf O O Hf O Hf Hf O Hf O Hf Hf Hf O O O Zr Zr O Zr O Zr O O O O Zr O O O O Zr O O O O Zr Zr O O", "tags": "011000001100101101111111010100100110011011101011111001101100001100000110122221121212221222111222221221211121111121112211121121211222111122212122111111111111111111111111", "positions_angstrom": [[5.218, 5.362, 7.859], [1.278, 5.954, 11.445], [9.738, 6.017, 9.84], [4.324, 3.213, 5.97], [1.137, 1.319, 5.786], [6.629, 0.207, 5.988], [0.399, 10.289, 7.94], [4.559, 6.758, 7.3], [1.709, 5.47, 8.931], [1.707, 0.98, 14.178], [2.836, 3.386, 5.328], [2.194, 7.564, 6.516], [0.946, 8.044, 9.679], [7.838, 1.337, 8.105], [1.553, 3.83, 8.966], [10.489, 3.598, 9.308], [4.456, 1.588, 6.099], [9.146, 9.179, 9.785], [7.606, 6.046, 14.819], [9.951, 1.254, 11.377], [5.455, 5.302, 9.434], [4.061, 10.134, 9.168], [2.972, 0.806, 9.248], [6.674, 2.431, 14.47], [0.028, 6.51, 5.367], [9.508, 10.368, 12.095], [10.154, 7.907, 7.521], [0.826, 6.449, 9.969], [5.563, 3.87, 5.094], [4.366, 4.037, 7.392], [9.292, 2.858, 13.717], [4.326, 9.26, 6.147], [7.028, 4.199, 5.796], [9.4, 4.731, 8.917], [8.44, 7.868, 12.204], [3.38, 8.829, 8.512], [7.637, 2.713, 6.004], [4.59, 9.776, 10.622], [4.651, 4.112, 11.565], [1.472, 2.885, 6.064], [5.16, 5.369, 13.823], [7.081, 9.893, 11.263], [5.621, 9.414, 11.793], [0.607, 7.782, 6.198], [4.466, 4.083, 13.149], [0.201, 0.11, 6.319], [8.567, 9.238, 11.342], [7.014, 5.139, 11.567], [10.271, 2.497, 12.439], [8.718, 1.732, 10.475], [5.615, 7.823, 12.032], [1.792, 2.91, 7.656], [9.182, 0.542, 6.007], [5.968, 4.314, 10.631], [7.697, 2.343, 9.402], [9.522, 5.233, 7.417], [6.282, 2.75, 10.131], [2.345, 3.18, 10.217], [10.381, 8.952, 8.753], [7.81, 1.194, 6.504], [5.103, 0.162, 6.54], [3.623, 8.076, 7.086], [8.047, 3.906, 9.058], [0.826, 1.028, 10.601], [5.194, 0.178, 8.148], [0.514, 9.245, 5.483], [6.644, 5.122, 7.091], [0.252, 3.848, 5.591], [9.777, 5.136, 5.83], [2.35, 1.569, 10.506], [3.618, 1.992, 15.928], [8.309, 4.967, 5.108], [0.182, 4.962, 19.591], [5.506, 8.345, 21.634], [5.508, 5.626, 21.45], [2.01, 6.88, 23.031], [2.009, 5.626, 21.45], [6.934, 9.717, 19.734], [8.781, 5.937, 19.402], [5.504, 1.625, 23.023], [9.111, 7.75, 18.471], [3.754, 0.332, 23.388], [3.863, 6.959, 19.485], [7.255, 9.462, 21.92], [0.257, 4.217, 21.937], [2.004, 3.1, 21.641], [5.192, 6.077, 15.815], [7.253, 2.772, 23.457], [9.003, 1.625, 23.026], [9.006, 3.103, 21.644], [3.49, 1.483, 18.889], [5.392, 0.577, 19.175], [0.514, 2.189, 19.738], [7.255, 8.026, 23.454], [2.0, 0.376, 21.436], [9.01, 5.631, 21.456], [9.003, 0.378, 21.437], [2.008, 8.347, 21.633], [3.626, 4.729, 15.896], [0.254, 2.771, 23.459], [5.504, 0.374, 21.436], [7.151, 1.095, 17.834], [3.756, 4.215, 21.93], [1.701, 0.688, 19.368], [5.221, 9.738, 17.495], [5.517, 5.753, 19.326], [3.758, 8.028, 23.452], [2.237, 5.712, 19.47], [8.552, 0.726, 16.374], [5.669, 9.624, 15.285], [8.558, 5.107, 17.545], [3.843, 4.464, 19.818], [5.507, 6.878, 23.032], [10.499, 7.174, 16.167], [5.675, 7.218, 17.673], [3.843, 9.628, 19.752], [7.253, 0.33, 23.392], [3.76, 5.583, 23.405], [10.325, -0.26, 16.649], [1.723, 7.131, 18.11], [1.481, 1.913, 17.438], [3.757, 9.463, 21.916], [5.504, 2.575, 18.682], [2.17, 9.664, 17.597], [7.257, 5.583, 23.41], [3.561, 7.256, 16.274], [9.007, 8.349, 21.642], [0.474, 9.524, 19.612], [0.288, 8.61, 17.749], [5.507, 3.099, 21.638], [0.264, 5.584, 23.413], [2.003, 1.625, 23.024], [7.312, 4.412, 19.71], [3.728, 8.393, 18.062], [9.322, 5.648, 15.732], [2.191, 4.431, 17.949], [0.258, 9.465, 21.918], [0.252, 0.33, 23.393], [9.009, 6.882, 23.038], [0.266, 3.339, 18.116], [7.256, 4.217, 21.935], [7.098, 6.982, 19.712], [3.754, 2.772, 23.454], [0.261, 8.028, 23.452], [1.966, 5.856, 16.198], [7.207, 3.234, 17.835], [9.803, 4.41, 13.922], [3.612, 1.13, 13.713], [3.197, 1.292, 11.822], [3.822, 3.147, 17.538], [5.204, 2.686, 13.758], [0.374, 4.467, 16.308], [9.449, 1.854, 14.935], [5.227, 10.208, 13.185], [6.935, 6.644, 12.92], [9.119, 2.441, 17.521], [3.689, 10.084, 15.208], [7.624, 9.346, 16.375], [5.807, 7.783, 14.762], [1.204, 4.674, 12.918], [1.548, 5.959, 14.239], [2.914, 3.664, 13.373], [6.891, 3.302, 15.797], [6.821, 0.882, 14.959], [1.98, 0.576, 16.049], [7.16, 8.536, 18.214], [7.721, 2.819, 13.297], [5.532, 4.727, 17.523]]}, "run_times": ["melt and quench of 2 cells with the learned potential PET-MAD, 64 runs (168 atoms): 2,068 to 5,684 s each on 4 vCPUs (AMD EPYC, Intel Xeon).", "r²SCAN relaxation, 127 runs (168 atoms): 86 to 1,013 s each on 16 vCPUs (AMD EPYC, Intel Xeon).", "HSE06 single point, 4 runs (168 atoms): 453 to 601 s each on 16 vCPUs (AMD EPYC)."]}